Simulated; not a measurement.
{"material": "CdS₀.₉₃₇₅Te₀.₀₆₂₅/AlP₀.₃₇₅Sb₀.₆₂₅ on InP(110)", "family": "junctions between semiconductors of different families", "design": {"substrate": "InP", "face": "110", "first": "CdS0.9375Te0.0625", "second": "AlP0.375Sb0.625"}, "junction": "CdS₀.₉₃₇₅Te₀.₀₆₂₅/AlP₀.₃₇₅Sb₀.₆₂₅ on InP(110)", "substrate": "InP", "face": "110", "method": "VASP 6.6.1, with our DFT code for an unfolding. Each layer is strained to the substrate's lattice and relaxed in r²SCAN+rVV10. Its band edges are HSE06's, plus the shift that spin–orbit coupling gives the valence edge in r²SCAN. A superlattice of the two, relaxed in r²SCAN, lines them up. An alloy's conduction edge is the centre of its lowest unfolded valley. In the second layer, high levels have a lower weight in that centre, which falls to nothing between 1.2 and 1.6 eV above the mean energy of the lower half of the valley's weight. In both layers, the small cell gives only each valley's mean over its equivalent points, which is split as the same strain splits it in the parent crystals, by their HSE06 runs. A parent with no gap, or with no run under this sign of strain, takes a similar crystal's splitting. An alloy's valence edge comes from the centre of its cell's three top levels, split again by the standard three-band formula, with its parents' calculated splitting under this strain and the cell's own strength of spin–orbit coupling. In the second layer, our DFT code unfolded the small cell's top levels in HSE06, to see which belong to Γ. In the second layer, the highest three do.", "check_against_measurements": {"summary": "Against 14 measured junctions between families, the barrier for holes missed by 0.38 eV on average and by up to 0.75. Ten have germanium or its tin alloy as one side, six of them from one laboratory, and all ten steps came out too large in size. Only two join a III–V to a II–VI, and both came out about 0.2 eV too small. The other two, with silicon and copper chloride, came out 0.6 eV too small, and silicon-rich layers were left out of these rules after that was seen. Ten were measured on (001), where the offset depends on the interface's make-up, and all were calculated on (110). Barriers for electrons missed by 0.34 on average, their changes were no better than predicting none, and the gaps weren't scored.", "properties": {"barrier for holes": {"bar": "missed, with values 0.38 eV off on average against a bar of 0.34, though its error in a change is 0.17 where predicting no change has 0.49", "least_change_taken_as_resolved": "0.65 eV"}}, "failed": {"barrier for electrons": "an error in a change of 0.34 eV, against a bar of 0.17 and 0.33 for predicting no change"}}, "limits": "The atoms are at rest and the interfaces abrupt. Each layer is taken as coherent and uniform, whether or not it could be grown so. This method's gaps are mostly too small, by up to about 0.3 eV in cubic III–V compounds, 0.5 in cubic II–VI ones and 0.9 in ZnO, so it can close a narrow gap that is really open. Real interfaces between families mix and dope each other, which is left out. Against the centre of the top levels in cells of 256 atoms, in r²SCAN without spin–orbit coupling, an alloy's valence edge was mostly within 0.04 eV, but up to 0.12 too low in alloys of very unlike anions, whose highest, partly localised level lay up to 0.18 above it. The small cell also mixes the valleys, so the conduction edge can lie 0.3 eV or more above the cell's lowest level, and is then uncertain by about 0.1. The check against measurements was made without the lower weight of high levels or the parents' splitting of the valleys, so it doesn't test those steps.", "definition": "A barrier is the step in energy that a carrier meets in passing from the first layer into the second, as the mean of the superlattice's two interfaces. For electrons it is the second layer's conduction edge less the first's, and for holes the first layer's valence edge less the second's.", "barriers_eV": {"HSE06": {"electrons": 0.904, "holes": -1.204}, "HSE06 with spin–orbit coupling": {"electrons": 0.904, "holes": -1.268}}, "alignment_as_calculated": "of type II, with electrons in the first layer and holes in the second, whose edges lie 0.53 eV apart (within the method's error of touching)", "first_layer": {"material": "CdS0.9375Te0.0625", "cell": "one special quasirandom structure of 32 atoms", "unstrained_a_by_Vegards_law_A": 5.904, "mean_strain_in_plane_percent": -0.32, "strain_along_growth_axis_percent": 0.29, "mean_tensile_stress_in_plane_GPa": -0.3, "mean_bond_lengths_A": {"Cd–S": 2.542, "Cd–Te": 2.756}, "band_gap_eV": {"HSE06": 1.89, "HSE06 with spin–orbit coupling": 1.797}, "HSE06_valleys_above_conduction_edge_eV": {"Γ": [0.0], "L": [1.9, 1.9, 1.86, 1.86], "X": [2.3, 2.3, 2.28], "Δ": [2.4, 2.4, 2.38]}, "splitting_of_top_two_valence_bands_from_its_parents_under_this_strain_eV": 0.016, "small_cells_own_highest_level_above_the_valence_edge_eV": 0.031, "structure_before_relaxing": {"cell_A": [[8.323, 0.0, 0.0], [0.0, 11.77, 0.0], [0.0, 0.0, 8.366]], "symbols": ["Cd", "S", "Cd", "S", "Cd", "S", "Cd", "S", "Cd", "S", "Cd", "S", "Cd", "S", "Cd", "S", "Cd", "S", "Cd", "S", "Cd", "S", "Cd", "S", "Cd", "S", "Cd", "S", "Cd", "S", "Cd", "Te"], "positions_A": [[0.0, 0.0, 1.046], [0.0, 1.471, 3.137], [2.081, 2.942, 3.137], [2.081, 4.414, 1.046], [0.0, 0.0, 5.229], [0.0, 1.471, 7.32], [2.081, 2.942, 7.32], [2.081, 4.414, 5.229], [0.0, 5.885, 1.046], [0.0, 7.356, 3.137], [2.081, 8.828, 3.137], [2.081, 10.299, 1.046], [0.0, 5.885, 5.229], [0.0, 7.356, 7.32], [2.081, 8.828, 7.32], [2.081, 10.299, 5.229], [4.161, 0.0, 1.046], [4.161, 1.471, 3.137], [6.242, 2.942, 3.137], [6.242, 4.414, 1.046], [4.161, 0.0, 5.229], [4.161, 1.471, 7.32], [6.242, 2.942, 7.32], [6.242, 4.414, 5.229], [4.161, 5.885, 1.046], [4.161, 7.356, 3.137], [6.242, 8.828, 3.137], [6.242, 10.299, 1.046], [4.161, 5.885, 5.229], [4.161, 7.356, 7.32], [6.242, 8.828, 7.32], [6.242, 10.299, 5.229]]}, "structure_after_relaxing": {"cell_A": [[8.323, 0.0, 0.0], [0.0, 11.77, 0.0], [0.0, 0.0, 8.374]], "symbols": ["Cd", "S", "Cd", "S", "Cd", "S", "Cd", "S", "Cd", "S", "Cd", "S", "Cd", "S", "Cd", "S", "Cd", "S", "Cd", "S", "Cd", "S", "Cd", "S", "Cd", "S", "Cd", "S", "Cd", "S", "Cd", "Te"], "positions_A": [[0.006, 0.002, 1.047], [0.02, 1.516, 3.104], [2.081, 2.991, 3.129], [2.081, 4.409, 1.047], [0.145, 0.147, 5.234], [0.02, 1.516, 7.364], [2.081, 2.991, 7.338], [2.081, 4.417, 5.234], [0.011, 5.845, 1.047], [0.037, 7.304, 3.12], [2.081, 8.833, 3.135], [2.081, 10.295, 1.047], [-0.003, 5.883, 5.234], [0.037, 7.304, 7.348], [2.081, 8.833, 7.332], [2.081, 10.284, 5.234], [4.155, 0.002, 1.047], [4.141, 1.516, 3.104], [6.242, 2.952, 3.143], [6.242, 4.403, 1.047], [4.016, 0.147, 5.234], [4.141, 1.516, 7.364], [6.242, 2.952, 7.324], [6.242, 4.41, 5.234], [4.15, 5.845, 1.047], [4.124, 7.304, 3.12], [6.242, 8.688, 2.994], [6.242, 10.307, 1.047], [4.164, 5.883, 5.234], [4.124, 7.304, 7.348], [6.242, 8.688, 7.474], [6.242, 10.294, 5.234]]}}, "second_layer": {"material": "AlP0.375Sb0.625", "cell": "one special quasirandom structure of 32 atoms", "unstrained_a_by_Vegards_law_A": 5.902, "mean_strain_in_plane_percent": -0.29, "strain_along_growth_axis_percent": 0.08, "mean_tensile_stress_in_plane_GPa": -0.1, "mean_bond_lengths_A": {"Al–P": 2.42, "Al–Sb": 2.639}, "band_gap_eV": {"HSE06": 1.59, "HSE06 with spin–orbit coupling": 1.433}, "HSE06_valleys_above_conduction_edge_eV": {"X": [0.02, 0.02, 0.0], "Δ": [0.09, 0.09, 0.07], "L": [0.6, 0.6, 0.56, 0.56], "Γ": [0.89]}, "splitting_of_top_two_valence_bands_from_its_parents_under_this_strain_eV": 0.025, "small_cells_own_highest_level_above_the_valence_edge_eV": 0.084, "structure_before_relaxing": {"cell_A": [[8.323, 0.0, 0.0], [0.0, 11.77, 0.0], [0.0, 0.0, 8.361]], "symbols": ["Al", "P", "Al", "P", "Al", "Sb", "Al", "P", "Al", "Sb", "Al", "Sb", "Al", "Sb", "Al", "P", "Al", "P", "Al", "Sb", "Al", "Sb", "Al", "P", "Al", "Sb", "Al", "Sb", "Al", "Sb", "Al", "Sb"], "positions_A": [[0.0, 0.0, 1.045], [0.0, 1.471, 3.135], [2.081, 2.942, 3.135], [2.081, 4.414, 1.045], [0.0, 0.0, 5.226], [0.0, 1.471, 7.316], [2.081, 2.942, 7.316], [2.081, 4.414, 5.226], [0.0, 5.885, 1.045], [0.0, 7.356, 3.135], [2.081, 8.828, 3.135], [2.081, 10.299, 1.045], [0.0, 5.885, 5.226], [0.0, 7.356, 7.316], [2.081, 8.828, 7.316], [2.081, 10.299, 5.226], [4.161, 0.0, 1.045], [4.161, 1.471, 3.135], [6.242, 2.942, 3.135], [6.242, 4.414, 1.045], [4.161, 0.0, 5.226], [4.161, 1.471, 7.316], [6.242, 2.942, 7.316], [6.242, 4.414, 5.226], [4.161, 5.885, 1.045], [4.161, 7.356, 3.135], [6.242, 8.828, 3.135], [6.242, 10.299, 1.045], [4.161, 5.885, 5.226], [4.161, 7.356, 7.316], [6.242, 8.828, 7.316], [6.242, 10.299, 5.226]]}, "structure_after_relaxing": {"cell_A": [[8.323, 0.0, 0.0], [0.0, 11.77, 0.0], [0.0, 0.0, 8.353]], "symbols": ["Al", "P", "Al", "P", "Al", "Sb", "Al", "P", "Al", "Sb", "Al", "Sb", "Al", "Sb", "Al", "P", "Al", "P", "Al", "Sb", "Al", "Sb", "Al", "P", "Al", "Sb", "Al", "Sb", "Al", "Sb", "Al", "Sb"], "positions_A": [[0.01, 0.214, 1.224], [0.046, 1.569, 3.2], [2.081, 2.939, 3.161], [2.081, 4.304, 1.098], [0.156, 0.057, 5.07], [0.046, 1.529, 7.273], [2.081, 3.163, 7.307], [2.081, 4.32, 5.181], [0.186, 5.749, 1.06], [0.063, 7.268, 3.181], [2.081, 8.931, 3.297], [2.081, 10.37, 1.075], [0.008, 5.596, 5.193], [0.058, 7.274, 7.253], [2.081, 8.992, 7.114], [2.081, 10.403, 5.157], [4.151, 0.214, 1.224], [4.116, 1.569, 3.2], [6.242, 2.81, 3.279], [6.242, 4.341, 1.079], [4.005, 0.057, 5.07], [4.115, 1.529, 7.273], [6.242, 3.029, 7.128], [6.242, 4.327, 5.148], [3.975, 5.749, 1.06], [4.099, 7.268, 3.181], [6.242, 8.747, 3.134], [6.242, 10.388, 1.097], [4.153, 5.596, 5.193], [4.103, 7.274, 7.253], [6.242, 8.823, 7.312], [6.242, 10.38, 5.176]]}}, "superlattice_before_relaxing": {"cell_A": [[8.323, 0.0, 0.0], [0.0, 11.77, 0.0], [0.0, 0.0, 33.454]], "symbols": ["Cd", "S", "Cd", "S", "Cd", "S", "Cd", "S", "Cd", "S", "Cd", "S", "Cd", "S", "Cd", "S", "Cd", "S", "Cd", "S", "Cd", "S", "Cd", "S", "Cd", "S", "Cd", "S", "Cd", "S", "Cd", "Te", "Cd", "S", "Cd", "S", "Cd", "S", "Cd", "S", "Cd", "S", "Cd", "S", "Cd", "S", "Cd", "S", "Cd", "S", "Cd", "S", "Cd", "S", "Cd", "S", "Cd", "S", "Cd", "S", "Cd", "S", "Cd", "Te", "Al", "P", "Al", "P", "Al", "Sb", "Al", "P", "Al", "Sb", "Al", "Sb", "Al", "Sb", "Al", "P", "Al", "P", "Al", "Sb", "Al", "Sb", "Al", "P", "Al", "Sb", "Al", "Sb", "Al", "Sb", "Al", "Sb", "Al", "P", "Al", "P", "Al", "Sb", "Al", "P", "Al", "Sb", "Al", "Sb", "Al", "Sb", "Al", "P", "Al", "P", "Al", "Sb", "Al", "Sb", "Al", "P", "Al", "Sb", "Al", "Sb", "Al", "Sb", "Al", "Sb"], "positions_A": [[0.006, 0.002, 1.047], [0.02, 1.516, 3.104], [2.081, 2.991, 3.129], [2.081, 4.409, 1.047], [0.145, 0.147, 5.234], [0.02, 1.516, 7.364], [2.081, 2.991, 7.338], [2.081, 4.417, 5.234], [0.011, 5.845, 1.047], [0.037, 7.304, 3.12], [2.081, 8.833, 3.135], [2.081, 10.295, 1.047], [8.32, 5.883, 5.234], [0.037, 7.304, 7.348], [2.081, 8.833, 7.332], [2.081, 10.284, 5.234], [4.155, 0.002, 1.047], [4.141, 1.516, 3.104], [6.242, 2.952, 3.143], [6.242, 4.403, 1.047], [4.016, 0.147, 5.234], [4.141, 1.516, 7.364], [6.242, 2.952, 7.324], [6.242, 4.41, 5.234], [4.15, 5.845, 1.047], [4.124, 7.304, 3.12], [6.242, 8.688, 2.994], [6.242, 10.307, 1.047], [4.164, 5.883, 5.234], [4.124, 7.304, 7.348], [6.242, 8.688, 7.474], [6.242, 10.294, 5.234], [0.006, 0.002, 9.421], [0.02, 1.516, 11.478], [2.081, 2.991, 11.503], [2.081, 4.409, 9.421], [0.145, 0.147, 13.608], [0.02, 1.516, 15.738], [2.081, 2.991, 15.712], [2.081, 4.417, 13.607], [0.011, 5.845, 9.421], [0.037, 7.304, 11.494], [2.081, 8.833, 11.509], [2.081, 10.295, 9.42], [8.32, 5.883, 13.608], [0.037, 7.304, 15.721], [2.081, 8.833, 15.706], [2.081, 10.284, 13.607], [4.155, 0.002, 9.421], [4.141, 1.516, 11.478], [6.242, 2.952, 11.517], [6.242, 4.403, 9.42], [4.016, 0.147, 13.608], [4.141, 1.516, 15.738], [6.242, 2.952, 15.698], [6.242, 4.41, 13.607], [4.15, 5.845, 9.421], [4.124, 7.304, 11.494], [6.242, 8.688, 11.367], [6.242, 10.307, 9.421], [4.164, 5.883, 13.608], [4.124, 7.304, 15.721], [6.242, 8.688, 15.848], [6.242, 10.294, 13.608], [0.01, 0.214, 17.971], [0.046, 1.569, 19.948], [2.081, 2.939, 19.909], [2.081, 4.304, 17.846], [0.156, 0.057, 21.817], [0.046, 1.529, 24.021], [2.081, 3.163, 24.055], [2.081, 4.32, 21.929], [0.186, 5.749, 17.808], [0.063, 7.268, 19.928], [2.081, 8.931, 20.044], [2.081, 10.37, 17.823], [0.008, 5.596, 21.94], [0.058, 7.274, 24.0], [2.081, 8.992, 23.862], [2.081, 10.403, 21.905], [4.151, 0.214, 17.971], [4.116, 1.569, 19.948], [6.242, 2.81, 20.027], [6.242, 4.341, 17.826], [4.005, 0.057, 21.817], [4.115, 1.529, 24.021], [6.242, 3.029, 23.875], [6.242, 4.327, 21.895], [3.975, 5.749, 17.808], [4.099, 7.268, 19.928], [6.242, 8.747, 19.882], [6.242, 10.388, 17.844], [4.153, 5.596, 21.94], [4.103, 7.274, 24.0], [6.242, 8.823, 24.06], [6.242, 10.38, 21.924], [0.01, 0.214, 26.324], [0.046, 1.569, 28.301], [2.081, 2.939, 28.262], [2.081, 4.304, 26.199], [0.156, 0.057, 30.17], [0.046, 1.529, 32.374], [2.081, 3.163, 32.408], [2.081, 4.32, 30.282], [0.186, 5.749, 26.161], [0.063, 7.268, 28.281], [2.081, 8.931, 28.398], [2.081, 10.37, 26.176], [0.008, 5.596, 30.293], [0.058, 7.274, 32.353], [2.081, 8.992, 32.215], [2.081, 10.403, 30.258], [4.151, 0.214, 26.324], [4.116, 1.569, 28.301], [6.242, 2.81, 28.38], [6.242, 4.341, 26.179], [4.005, 0.057, 30.17], [4.115, 1.529, 32.374], [6.242, 3.029, 32.228], [6.242, 4.327, 30.248], [3.975, 5.749, 26.161], [4.099, 7.268, 28.281], [6.242, 8.747, 28.235], [6.242, 10.388, 26.197], [4.153, 5.596, 30.293], [4.103, 7.274, 32.353], [6.242, 8.823, 32.413], [6.242, 10.38, 30.277]]}, "superlattice_after_relaxing": {"cell_A": [[8.323, 0.0, 0.0], [0.0, 11.77, 0.0], [0.0, 0.0, 33.454]], "symbols": ["Cd", "S", "Cd", "S", "Cd", "S", "Cd", "S", "Cd", "S", "Cd", "S", "Cd", "S", "Cd", "S", "Cd", "S", "Cd", "S", "Cd", "S", "Cd", "S", "Cd", "S", "Cd", "S", "Cd", "S", "Cd", "Te", "Cd", "S", "Cd", "S", "Cd", "S", "Cd", "S", "Cd", "S", "Cd", "S", "Cd", "S", "Cd", "S", "Cd", "S", "Cd", "S", "Cd", "S", "Cd", "S", "Cd", "S", "Cd", "S", "Cd", "S", "Cd", "Te", "Al", "P", "Al", "P", "Al", "Sb", "Al", "P", "Al", "Sb", "Al", "Sb", "Al", "Sb", "Al", "P", "Al", "P", "Al", "Sb", "Al", "Sb", "Al", "P", "Al", "Sb", "Al", "Sb", "Al", "Sb", "Al", "Sb", "Al", "P", "Al", "P", "Al", "Sb", "Al", "P", "Al", "Sb", "Al", "Sb", "Al", "Sb", "Al", "P", "Al", "P", "Al", "Sb", "Al", "Sb", "Al", "P", "Al", "Sb", "Al", "Sb", "Al", "Sb", "Al", "Sb"], "positions_A": [[0.004, -0.077, 0.971], [0.026, 1.335, 3.111], [2.081, 2.814, 3.007], [2.081, 4.292, 0.9], [0.14, -0.037, 5.247], [0.022, 1.313, 7.39], [2.081, 2.801, 7.319], [2.081, 4.19, 5.177], [0.015, 5.821, 0.983], [0.045, 7.104, 3.168], [2.081, 8.633, 3.042], [2.081, 10.133, 0.916], [8.324, 5.668, 5.267], [0.039, 7.103, 7.369], [2.081, 8.652, 7.278], [2.081, 10.093, 5.16], [4.157, -0.077, 0.971], [4.136, 1.335, 3.111], [6.242, 2.76, 3.035], [6.242, 4.283, 0.923], [4.021, -0.037, 5.247], [4.14, 1.313, 7.39], [6.242, 2.754, 7.281], [6.242, 4.194, 5.168], [4.147, 5.821, 0.983], [4.116, 7.104, 3.168], [6.242, 8.456, 2.911], [6.242, 10.129, 0.97], [4.16, 5.668, 5.267], [4.122, 7.103, 7.369], [6.242, 8.51, 7.421], [6.242, 10.094, 5.154], [0.008, -0.188, 9.471], [0.018, 1.275, 11.575], [2.081, 2.76, 11.553], [2.081, 4.179, 9.45], [0.132, -0.087, 13.743], [0.062, 1.428, 15.837], [2.081, 3.039, 15.941], [2.081, 4.201, 13.658], [0.015, 5.64, 9.452], [0.035, 7.11, 11.525], [2.081, 8.647, 11.497], [2.081, 10.093, 9.397], [8.327, 5.67, 13.627], [0.078, 7.073, 15.799], [2.081, 8.765, 15.825], [2.081, 10.069, 13.615], [4.153, -0.188, 9.471], [4.144, 1.275, 11.575], [6.242, 2.725, 11.493], [6.242, 4.189, 9.402], [4.029, -0.087, 13.743], [4.1, 1.428, 15.837], [6.242, 2.868, 15.725], [6.242, 4.217, 13.557], [4.146, 5.64, 9.452], [4.126, 7.11, 11.525], [6.242, 8.513, 11.363], [6.242, 10.11, 9.4], [4.157, 5.67, 13.627], [4.083, 7.073, 15.799], [6.242, 8.526, 16.03], [6.242, 10.03, 13.669], [0.013, 0.379, 17.898], [0.046, 1.738, 19.901], [2.081, 3.121, 19.971], [2.081, 4.502, 17.987], [0.156, 0.234, 21.786], [0.048, 1.715, 23.988], [2.081, 3.352, 24.058], [2.081, 4.52, 21.952], [0.166, 5.874, 17.752], [0.053, 7.466, 19.846], [2.081, 9.119, 20.101], [2.081, 10.558, 17.907], [0.004, 5.794, 21.887], [0.055, 7.461, 23.963], [2.081, 9.177, 23.901], [2.081, 10.585, 21.952], [4.148, 0.379, 17.898], [4.115, 1.738, 19.901], [6.242, 2.978, 20.082], [6.242, 4.487, 17.913], [4.005, 0.234, 21.786], [4.113, 1.715, 23.988], [6.242, 3.218, 23.905], [6.242, 4.513, 21.926], [3.995, 5.874, 17.752], [4.108, 7.466, 19.846], [6.242, 8.971, 19.922], [6.242, 10.58, 17.866], [4.157, 5.794, 21.887], [4.106, 7.461, 23.963], [6.242, 9.005, 24.094], [6.242, 10.569, 21.974], [0.01, 0.396, 26.29], [0.047, 1.764, 28.25], [2.081, 3.132, 28.235], [2.081, 4.498, 26.185], [0.151, 0.251, 30.102], [0.016, 1.659, 32.312], [2.081, 3.224, 32.306], [2.081, 4.498, 30.265], [0.186, 5.937, 26.125], [0.069, 7.443, 28.255], [2.081, 9.115, 28.452], [2.081, 10.549, 26.216], [0.002, 5.78, 30.276], [0.027, 7.496, 32.29], [2.081, 9.138, 32.271], [2.081, 10.597, 30.316], [4.152, 0.396, 26.29], [4.114, 1.764, 28.25], [6.242, 3.0, 28.409], [6.242, 4.534, 26.207], [4.01, 0.251, 30.102], [4.145, 1.659, 32.312], [6.242, 3.201, 32.331], [6.242, 4.494, 30.323], [3.975, 5.937, 26.125], [4.092, 7.443, 28.255], [6.242, 8.913, 28.269], [6.242, 10.564, 26.231], [4.159, 5.78, 30.276], [4.134, 7.496, 32.29], [6.242, 9.026, 32.415], [6.242, 10.584, 30.284]]}, "run_times": ["HSE06 levels of the 32-atom cell in our DFT code (32 atoms): 18 s on 16 vCPUs (Intel Xeon)."]}